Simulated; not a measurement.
{"formula": "Sr2SnGe", "space_group": "P2_1/m", "property": "surface energy and work function", "of": {"face": "(0 0 1)", "termination": "Sr, with Sn at 1.29 Å beneath it as cut"}, "method": {"name": "r²SCAN on a slab", "program": "dft", "known_error": "In our r²SCAN tests, work functions were 0.2 eV too low on average and up to 0.7 (37 faces of 16 crystals), and five elements' mean surface energies within 21% of measurement; compounds' are untested."}, "notes": ["The surface stress is rough: in our test on one face of a metal, it went from 0.8 to 1.9 N/m with the mesh and the thickness.", "The cut breaks 14.4 Sr–Sn (3.44 Å), 7.2 Sr–Ge (3.56 Å) and 7.2 Sr–Sr (3.85 Å) bonds per nm², for the two new faces together.", "The slab is bare and stoichiometric. A learned potential (PET-OMat) chose its cut and starting positions, from which r²SCAN relaxed it. A reconstruction may have been missed, and no other thickness was tried.", "The values leave out spin–orbit coupling."], "values": {"surface_energy_J_per_m2": 0.81, "work_function_eV": 1.93, "tensile_surface_stress_averaged_over_directions_N_per_m": 0.6, "outer_atoms_move_out_from_slab_middle_A": {"Sr": -0.2}}, "structure": {"cell": {"a": 6.397, "b": 4.347, "c": 9.499, "beta": 105.3}, "sites": [["Sr", "2e", 0.1956, 0.25, 0.4261], ["Sr", "2e", 0.7142, 0.25, 0.9378], ["Sn", "2e", 0.6376, 0.25, 0.2853], ["Ge", "2e", 0.1352, 0.25, 0.7878]], "relaxed_in": "r²SCAN", "starting_structure": "a calculated one from the Alexandria database", "slab": {"atoms": 16, "thickness_A": 18.3, "surface_cell": {"a": 4.35, "b": 6.4, "gamma": 90.0}}}, "ground_state": {"method": "r²SCAN", "program": "dft", "energy_above_hull_meV_per_atom": 14, "magnetic_order": "none"}, "notes_on_the_results": {"notes": ["Another cut of this face gives 0.9 J/m²."]}, "run_times": {"this_property": ["The learned potential PET-OMat, first guess at the structure, which DFT may not use (8 atoms): 9 s on 4 vCPUs (AMD EPYC).", "The learned potential PET-OMat, screening and relaxations of candidate slabs, 3 runs (at most 112 atoms): from 23 s (1 face) to 1.9 min (14 faces) on 16 vCPUs, summing to 2.7 min.", "r²SCAN relaxation in a fixed cell, 5 runs (cell with vacuum): from 14 s (16 atoms, 54 k-points, 5 steps) to 42 s (24 atoms, 36 k-points, 4 steps) on 16 vCPUs, summing to 2.4 min.", "r²SCAN single point, 8 runs: from 11 s (8 atoms, 936 k-points) to 65 s (24 atoms, 78 k-points, cell with vacuum) on 16 vCPUs, summing to 4.6 min.", "Together these used 2.6 vCPU-hours.", "These runs were for 5 cuts of its faces together."]}}